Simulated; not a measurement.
{"formula": "CoGaSe3", "space_group": "Pnma", "property": "relaxed structure and formation energy", "method": {"name": "r²SCAN", "program": "dft", "known_error": "On compounds other than oxides and halides in our tests, it missed measured formation enthalpies by 0.06 eV per atom and volumes by 1.6% on average. Its competing phases and elements may have used any of our builds. Put on one zero, their energies agreed within 0.13 meV per atom in nine of ten, but about one magnetic run in fifty ended in another state."}, "notes": ["A learned potential took the relaxation's first steps, and DFT finished it. No distortion of lower symmetry was looked for, except any that an order of spins or orbitals brings, so the crystal may be unstable against one.", "The hull is built from a list of measured and predicted phases of these elements, in the same method. Most of those were relaxed by a learned potential and then loosely by DFT, which in a few left the potential's cell as it was.", "In our tests the cohesive energies of 22 transition metals missed by 0.4 eV per atom on average, and a compound carries its elements' errors in proportion.", "A label such as Se1 counts that element's sites, in the structure's order.", "Our list of phases has no other structure of this formula, so none was compared."], "structure": {"cell": {"a": 10.051, "b": 3.666, "c": 12.174}, "sites": [["Co", "4c", 0.0917, 0.25, 0.1047], ["Ga", "4c", 0.2599, 0.25, 0.7925], ["Se", "4c", 0.0629, 0.25, 0.9091], ["Se", "4c", 0.0885, 0.25, 0.3078], ["Se", "4c", 0.2459, 0.25, 0.597]], "relaxed_in": "r²SCAN", "before_relaxation": {"source": "a calculated one from the Alexandria database", "space_group": "Pnma", "cell": {"a": 10.159, "b": 3.707, "c": 12.321}, "sites": [["Co", "4c", 0.092, 0.25, 0.1039], ["Ga", "4c", 0.2573, 0.25, 0.7914], ["Se", "4c", 0.0593, 0.25, 0.9105], ["Se", "4c", 0.0894, 0.25, 0.3039], ["Se", "4c", 0.2494, 0.25, 0.5949]]}}, "values": {"formation_energy_eV_per_atom": -0.479, "energy_above_hull_meV_per_atom": 48, "cohesive_energy_eV_per_atom": 3.51, "band_gap_eV": 1.07, "gap_is_direct": false, "least_direct_gap_eV": 1.08, "density_g_per_cm3": 5.41, "volume_Å3_per_atom": 22.43, "magnetic_order": "none", "dimensions_of_bonding": 3, "is_polar": false, "nearest_neighbours_Å": {"Ga–Se": 2.38, "Co–Se": 2.4}, "neighbours": {"Co": "6 Se at 2.40 to 2.47 Å [CoSe₆ octahedron, angles 82 to 99°]", "Ga": "4 Se (1 at 2.38, 2 at 2.39 and 1 at 2.44 Å) [GaSe₄ tetrahedron, angles 97 to 122°]", "Se1": "3 Co (1 at 2.40 and 2 at 2.41 Å) and 1 Ga at 2.44 Å", "Se2": "2 Ga at 2.39 Å and 1 Co at 2.47 Å", "Se3": "1 Ga at 2.38 Å and 2 Co at 2.46 Å"}, "shortest_distances_of_other_pairs_Å": {"Co–Ga": 3.29, "Co–Co": 3.64, "Ga–Ga": 3.67}, "lowest_mixture_of_other_formulas": [{"formula": "CoGa2Se4", "space_group": "I-4", "share_of_atoms": 0.7, "formation_energy_eV_per_atom": -0.609, "structure_is_by_analogy": true}, {"formula": "CoSe2", "space_group": "Pnnm", "share_of_atoms": 0.3, "formation_energy_eV_per_atom": -0.335, "structure_is_from": "the Materials Project"}], "energy_above_that_mixture_meV_per_atom": 48}, "notes_on_the_results": {"notes": ["Through its 6 Se, Co shares edges with 4 Co and 2 Ga, and corners with 3 Ga. Through its 4 Se, Ga shares edges with 2 Co, and corners with 3 Co and 2 Ga (Ga–Se–Ga 100°).", "The formation energy is relative to ferromagnetic fcc Co (lower in r²SCAN than its usual form), α-Ga and trigonal Se.", "No lower state came from starting with parallel or opposed spins.", "The band gap is indirect, from a point near k = (0, 0.07, 0) to Γ. At their nearest, the two edges' k-points lie 0.11 Å⁻¹ apart. The least direct gap lies at Γ. Here k is in the reciprocal axes of the conventional cell.", "At its size, the gap in r²SCAN is typically 20 to 40% too narrow, by our tests, and can be under half the real one."]}, "run_times": {"relaxation_and_ground_state": ["The learned potential PET-OMat, first guess at the structure, which DFT may not use (20 atoms): 13 s on 4 vCPUs (AMD EPYC).", "r²SCAN single point, 3 runs (20 atoms): from 9 s (12 k-points, light settings) to 33 s (20 k-points, spin-polarised) on 4 vCPUs (AMD EPYC), summing to 72 s.", "r²SCAN single point, 5 runs (spin-polarised, light settings): from 15 s (20 atoms, 72 k-points) to 1.8 min (40 atoms, 36 k-points) on 16 vCPUs (AMD EPYC), summing to 4.3 min.", "r²SCAN relaxation (20 atoms, 20 k-points, 6 steps): 27 s on 4 vCPUs (AMD EPYC).", "r²SCAN single point with band energies (20 atoms, 20 k-points, bands at 52 k-points): 15 s on 16 vCPUs (AMD EPYC).", "r²SCAN single point with band energies (20 atoms, 20 k-points, bands at 20 k-points): 28 s on 4 vCPUs (AMD EPYC).", "Together these used 82 vCPU-minutes."]}}